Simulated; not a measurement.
{"formula": "SrWON2", "space_group": "Pmc2_1", "property": "relaxed structure and formation energy", "method": {"name": "r²SCAN", "program": "our DFT code", "known_error": "On compounds other than oxides and halides in our tests, it missed measured formation enthalpies by 0.06 eV per atom and volumes by 1.6% on average. Its competing phases and elements may have used any of our builds. Put on one zero, their energies agreed within 0.13 meV per atom in nine of ten, but about one magnetic run in fifty ended in another state."}, "notes": ["The values with spin–orbit coupling rest on a further run, with no atom moved. All the others leave it out. In our tests on six compounds, our DFT code and VASP differed by 0.01 eV per atom on average in the coupling's effect on the formation energy.", "The hull is built from a list of measured and predicted phases of these elements, in the same method. Most of those were relaxed by a learned potential and then loosely by DFT, which in a few left the potential's cell as it was.", "In our tests the cohesive energies of 22 transition metals missed by 0.4 eV per atom on average, and a compound carries its elements' errors in proportion.", "A label such as N1 counts that element's sites, in the structure's order.", "The formation energy is relative to fcc Sr (ferromagnetic in r²SCAN, unlike the real metal; the moments lower that metal by about 8 meV per Sr atom), bcc W, O₂ molecules and N₂ molecules."], "caution": "Some of these results are doubtful; see the notes after them.", "structure": {"cell": {"a": 3.885, "b": 5.75, "c": 5.808}, "sites": [["Sr", "2a", 0, 0.2293, 0], ["W", "2b", 0.5, 0.2732, 0.4899], ["O", "2b", 0.5, -0.0063, 0.3125], ["N", "2a", 0, 0.2454, 0.5448], ["N", "2b", 0.5, 0.5124, 0.7653]], "relaxed_in": "r²SCAN", "before_relaxation": {"source": "a calculated one from the Open Quantum Materials Database", "space_group": "Pmc2_1", "cell": {"a": 3.816, "b": 5.955, "c": 5.871}, "sites": [["Sr", "2a", 0, 0.1979, 0], ["W", "2b", 0.5, 0.2949, 0.4977], ["O", "2b", 0.5, 0.0494, 0.2838], ["N", "2a", 0, 0.2438, 0.5583], ["N", "2b", 0.5, 0.4652, 0.8101]]}}, "values": {"formation_energy_eV_per_atom": -1.575, "energy_above_hull_meV_per_atom": 30, "cohesive_energy_eV_per_atom": 6.01, "band_gap_eV": 0.65, "gap_is_direct": false, "least_direct_gap_eV": 1.32, "density_g_per_cm3": 8.08, "volume_Å3_per_atom": 12.97, "magnetic_order": "none", "formation_energy_with_spin_orbit_eV_per_atom": -1.563, "band_gap_with_spin_orbit_eV": 0.63, "least_direct_gap_with_spin_orbit_eV": 1.18, "dimensions_of_bonding": 3, "is_polar": true, "nearest_neighbours_Å": {"W–N": 1.8, "W–O": 1.91, "Sr–O": 2.57}, "neighbours": {"Sr": "4 O (2 at 2.57 and 2 at 2.98 Å) and 8 N at 2.65 to 3.17 Å [SrO₄N₈ cuboctahedron]", "W": "4 N (1 at 1.80, 2 at 1.98 and 1 at 2.11 Å) and 2 O at 1.91 and 2.42 Å [WN₄O₂ octahedron, uneven bonds, angles 80 to 101°]", "O": "2 W at 1.91 and 2.42 Å and 4 Sr (2 at 2.57 and 2 at 2.98 Å)", "N1": "2 W at 1.98 Å (159° apart) and 4 Sr at 2.65 to 3.17 Å", "N2": "2 W at 1.80 and 2.11 Å (177° apart) and 4 Sr (2 at 2.88 and 2 at 2.89 Å)"}, "shortest_distances_of_other_pairs_Å": {"Sr–W": 3.45, "Sr–Sr": 3.89, "W–W": 3.89}, "lowest_mixture_of_other_formulas": [{"formula": "Sr2W2O3N3", "space_group": "R-3m", "share_of_atoms": 0.667, "formation_energy_eV_per_atom": -1.944, "structure_is_from": "our own calculations"}, {"formula": "Sr3W2N6", "space_group": "I4/mmm", "share_of_atoms": 0.244, "formation_energy_eV_per_atom": -1.064, "structure_is_by_analogy": true}, {"formula": "W2N3", "space_group": "Cm", "share_of_atoms": 0.056, "formation_energy_eV_per_atom": -0.562, "structure_is_from": "the Materials Project"}, {"formula": "N2", "space_group": "Pa-3", "share_of_atoms": 0.033, "formation_energy_eV_per_atom": -0.016, "structure_is_from": "the Materials Project"}], "energy_above_that_mixture_meV_per_atom": 13}, "notes_on_the_results": {"notes": ["DFT reaches this structure both by itself and after a learned potential has taken the relaxation's first steps. No distortion of lower symmetry was looked for, except any that an order of spins or orbitals brings, so the crystal may be unstable against one.", "With a gap as narrow as this crystal's, r²SCAN can put the wrong valley lowest, as it does in Ge.", "Through its 4 O and 8 N, Sr shares faces with 6 Sr and 8 W, and corners with 12 Sr. Through its 2 O and 4 N, W shares faces with 8 Sr, and corners with 6 W (W–N/O–W 159 to 177°).", "The crystal lies 30 meV per atom above another structure of this formula, one from OQMD in space group P1. That structure has a formation energy of −1.605 eV per atom and 12.9 Å³ per atom, and is listed with 20 atoms in its primitive cell. On its own mesh of k-points, that structure's gap is 0.9 eV in r²SCAN (a full calculation, which looks between those k-points, may find it up to 1 eV narrower, or closed).", "No moments survive from a start with parallel spins.", "The band gap is indirect, from the zone-boundary point k = (0.5, 0, 0) to Γ. The least direct gap lies at a point near k = (0.5, 0.19, 0). Here k is in the reciprocal axes of the conventional cell.", "At its size, the gap in r²SCAN is typically 20 to 40% too narrow, by our tests, and can be under half the real one."]}, "run_times": {"relaxation_and_ground_state": ["The learned potential PET-MAD, first guess at the structure, which DFT may not use (10 atoms): 8 s on 4 vCPUs (AMD EPYC).", "Our DFT code, r²SCAN single point, 6 runs (10 atoms): from 11 s (72 k-points, spin-polarised) to 28 s (384 k-points) on 4 vCPUs (Intel Xeon), summing to 87 s.", "Our DFT code, r²SCAN relaxation, 4 runs (10 atoms): from 13 s (72 k-points, 2 steps) to 29 s (72 k-points, 13 steps) on 4 vCPUs (Intel Xeon), summing to 82 s.", "Our DFT code, r²SCAN single point with band energies (10 atoms, 160 k-points, bands at 176 k-points): 10 s on 16 vCPUs (Intel Xeon).", "Our DFT code, r²SCAN single point with band energies, 2 runs (10 atoms, 160 k-points): 11 s (bands at 39 k-points) and 16 s (bands at 7 k-points) on 4 vCPUs (Intel Xeon).", "Our DFT code, r²SCAN+SOC single point with band energies (10 atoms, 90 k-points, bands at 13 k-points): 18 s on 16 vCPUs (Intel Xeon).", "Together these used 21 vCPU-minutes."]}}